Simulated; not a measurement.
{"formula": "RbNaPuBr6", "space_group": "P-31c", "property": "relaxed structure and formation energy", "method": {"name": "r²SCAN+U (U = 1 eV on Pu)", "program": "dft", "known_error": "On 18 oxides and halides of Np and Pu in our tests, each left out of the fit of its elements' energies, it missed measured formation enthalpies by 0.04 eV per atom on average, but, partly against estimated enthalpies, it put some halides 0.05 to 0.27 too low."}, "notes": ["A learned potential took the relaxation's first steps, and DFT finished it. No distortion of lower symmetry was looked for, except any that an order of spins or orbitals brings, so the crystal may be unstable against one.", "The values with spin–orbit coupling rest on a further run, with no atom moved and the spins started along c. All the others leave it out.", "The hull is built from a list of measured and predicted phases of these elements, in the same method. Most of those were relaxed by a learned potential and then loosely by DFT, which in a few left the potential's cell as it was.", "The energies of the metals with a U, and of O₂, F₂ and Cl₂, each have a shift that is fitted to measured formation enthalpies.", "The density takes Pu's mass number as 244.", "The formation energy is relative to bcc Rb, bcc Na, Pu's fitted energy and solid Br₂.", "Our list of phases has no other structure of this formula, so none was compared.", "The moments on plutonium are the spins alone, without the orbital moment, which opposes the spin and is usually as large or larger. The real moments on plutonium, and their order, may be quite different, or they may vanish.", "Plutonium has no stable isotope, so this crystal is radioactive.", "The formation energy isn't corrected for spin–orbit coupling.", "In our tests on NpO₂ and PuO₂, the gap in r²SCAN+U was 0.9 to 1.4 eV too narrow (against the measured gaps in McCleskey et al., J. Appl. Phys. 113, 013515, 2013).", "r²SCAN+U can choose the wrong magnetic order, or give one to a crystal that really has none."], "caution": "Some of these results are doubtful; see the notes after them.", "values": {"formation_energy_eV_per_atom": -1.753, "energy_above_hull_meV_per_atom": 14, "band_gap_eV": 1.32, "gap_is_direct": false, "least_direct_gap_eV": 1.35, "density_g_per_cm3": 3.88, "volume_Å3_per_atom": 39.6, "magnetic_order": "ferromagnetic", "kind_of_order_is_decided_in_this_method": false, "net_moment_μB_per_formula_unit": 4.0, "band_gap_with_spin_orbit_eV": 1.26, "dimensions_of_bonding": 3, "is_polar": false, "nearest_neighbours_Å": {"Pu–Br": 2.77, "Na–Br": 2.96, "Rb–Br": 3.44}, "neighbours": {"Rb": "6 Br at 3.44 Å [RbBr₆ octahedron]", "Na": "6 Br at 2.96 Å [NaBr₆ octahedron, angles 79 to 94°]", "Pu": "6 Br at 2.77 Å [PuBr₆ octahedron, angles 85 to 94°]", "Br": "1 Pu at 2.77 Å, 1 Na at 2.96 Å and 1 Rb at 3.44 Å"}, "lowest_mixture_of_other_formulas": [{"formula": "Na2PuBr6", "space_group": "Pnnm", "share_of_atoms": 0.5, "formation_energy_eV_per_atom": -1.694, "structure_is_from": "Alexandria"}, {"formula": "Rb2PuBr6", "space_group": "P4/mnc", "share_of_atoms": 0.5, "formation_energy_eV_per_atom": -1.839, "structure_is_by_analogy": true}], "energy_above_that_mixture_meV_per_atom": 14}, "structure": {"cell": {"a": 7.489, "c": 14.676}, "sites": [["Rb", "2b", 0, 0, 0], ["Na", "2c", "1/3", "2/3", 0.25], ["Pu", "2d", "2/3", "1/3", 0.25], ["Br", "12i", 0.0194, 0.3759, 0.6416]], "relaxed_in": "r²SCAN+U (U = 1 eV on Pu)", "before_relaxation": {"source": "a calculated one from the Alexandria database", "space_group": "P-31c", "cell": {"a": 7.554, "c": 15.013}, "sites": [["Rb", "2b", 0, 0, 0], ["Na", "2c", "1/3", "2/3", 0.25], ["Pu", "2d", "2/3", "1/3", 0.25], ["Br", "12i", 0.0244, 0.3787, 0.6427]]}}, "notes_on_the_results": {"notes": ["Through its 6 Br, Na shares edges with 3 Pu. Through its 6 Br, Pu shares edges with 3 Na. That count leaves out Rb.", "The magnetic order is undecided, since the lowest states are too close to rank with confidence. The spins lie 7.4 Å or more apart and hardly couple, so they would be paramagnetic at all but the lowest temperatures.", "An order of the f orbitals strains the crystal by up to 1.3% and shifts atoms by up to 0.06 Å, which is averaged out in the structure that is given.", "Occupations of the f shells' natural orbitals, out of 1 for each spin, with U = 1 eV on Pu: Pu, majority 0.99 × 4, 0.22 × 2, 0.10 and minority 0.11 × 2, 0.09, 0.03 × 3, 0.00. These 5f orbitals are found without spin–orbit coupling, which would mix them, so the real states are combinations of them.", "The electrons with a U may settle in several states, and this is the lowest that a search found in this cell. The orbitals with a U have less symmetry than the starting structure, and the atoms were free to follow. An order of f orbitals can distort a crystal far more here than it really does.", "The band gap is indirect, from Γ to M. Both edges of the gap belong to the majority spin. The least direct gap within one spin lies at Γ."]}, "run_times": {"relaxation_and_ground_state": ["The learned potential PET-OMat, first guess at the structure, which DFT may not use (18 atoms): 14 s on 4 vCPUs (AMD EPYC).", "r²SCAN+U single point, 10 runs (18 atoms, spin-polarised): from 32 s (8 k-points, light settings) to 3.7 min (18 k-points) on 4 vCPUs (Intel Xeon), summing to 19 min.", "r²SCAN+U single point, 8 runs (spin-polarised, light settings): from 14 s (36 atoms, 8 k-points) to 54 s (36 atoms, 12 k-points) on 16 vCPUs, summing to 4.4 min.", "r²SCAN+U search for the lowest filling of the orbitals, 3 runs (18 atoms, 4 k-points, spin-polarised, light settings): 39 s to 7.6 min each on 4 vCPUs (Intel Xeon), summing to 14 min.", "r²SCAN+U relaxation, 5 runs (18 atoms, spin-polarised): from 58 s (60 k-points, 2 steps) to 8.9 min (18 k-points, 12 steps) on 16 vCPUs, summing to 27 min.", "r²SCAN+U single point with band energies, 3 runs (18 atoms, spin-polarised): from 37 s (60 k-points, bands at 45 k-points) to 1.8 min (60 k-points, bands at 27 k-points) on 16 vCPUs, summing to 3.1 min.", "r²SCAN+U+SOC single point with band energies (18 atoms, 8 k-points, bands at 12 k-points): 1.8 min on 16 vCPUs (AMD EPYC).", "Together these used 12 vCPU-hours."]}}